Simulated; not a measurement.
{"material": "amorphous Sb₅₀As₁₁Se₃₉", "nominal_atomic_percent": {"As": 11.0, "Sb": 50.0, "Se": 39.0}, "how_its_cells_were_made": "A learned potential (a NEP) cooled 6 melts of about 100 atoms (starting temperature 1200 K) at 0.7 to 2.1 K/ps, under 0.3 GPa, and another, PET-MAD, annealed them. VASP, in r²SCAN+rVV10 without spin, then relaxed each glass's atoms and volume at 0 K. The melts were cooled under a load, which was chosen to bring six trial glasses near their measured densities. So fast a quench leaves more disorder than a real glass has, and the composition may really crystallise or unmix.", "cell": "Number 2 of 6. One cell's values scatter about the glass's.", "atoms_in_the_cell": {"As": 11, "Sb": 51, "Se": 40}, "structure": {"method": "A learned potential's quench, last relaxed in r²SCAN+rVV10 by our DFT code.", "cubic_cell_side_angstrom": 14.494, "positions_angstrom": {"As": [[11.71, 4.69, 3.27], [2.4, 5.27, 12.14], [5.89, 2.11, 8.23], [8.17, 3.09, 7.86], [0.18, 12.5, 1.54], [6.69, 14.06, 3.5], [0.37, 3.78, 12.5], [2.28, 12.65, 2.8], [13.42, 6.96, 14.19], [5.78, 2.92, 10.59], [10.05, 4.33, 4.99]], "Sb": [[6.99, 1.79, 14.48], [4.75, 7.08, 11.13], [10.22, 1.66, 4.75], [13.93, 4.13, 4.74], [9.62, 4.55, 0.3], [11.13, 12.08, 14.43], [0.07, 0.37, 0.26], [3.37, 7.29, 6.5], [8.77, 2.89, 10.5], [6.88, 11.81, 11.82], [10.15, 11.73, 7.45], [6.27, 7.65, 6.81], [14.16, 6.0, 11.19], [8.94, 9.29, 8.57], [12.91, 10.91, 11.1], [6.86, 14.12, 8.44], [3.9, 9.59, 9.91], [3.02, 1.17, 4.47], [4.14, 5.3, 4.46], [1.0, 2.31, 8.17], [0.26, 9.17, 8.31], [2.9, 13.63, 7.56], [12.46, 1.88, 1.57], [3.99, 10.83, 1.74], [7.28, 4.79, 13.04], [4.55, 10.29, 12.63], [5.6, 0.71, 12.15], [11.34, 12.24, 4.14], [9.27, 0.17, 13.79], [13.91, 4.45, 0.41], [1.83, 4.83, 1.94], [8.12, 9.61, 1.33], [11.71, 2.82, 10.57], [9.15, 9.95, 11.41], [7.87, 4.74, 3.45], [5.11, 0.01, 1.32], [11.68, 7.38, 3.64], [0.36, 5.12, 8.4], [14.22, 8.64, 1.68], [7.16, 7.63, 12.73], [14.28, 0.82, 10.34], [13.7, 11.98, 7.97], [1.33, 11.13, 4.81], [10.47, 6.31, 6.98], [10.76, 6.91, 13.62], [6.81, 9.72, 4.09], [3.1, 3.03, 10.88], [3.54, 6.13, 14.44], [0.93, 11.42, 13.63], [12.96, 2.13, 6.63], [6.25, 5.77, 9.08]], "Se": [[5.46, 4.43, 0.47], [3.3, 12.52, 13.25], [8.57, 6.06, 10.12], [5.55, 0.63, 5.3], [1.01, 6.98, 3.19], [5.44, 11.97, 3.87], [10.62, 12.09, 10.92], [11.17, 10.56, 2.22], [6.5, 10.02, 8.03], [4.35, 8.84, 3.47], [8.38, 0.19, 10.58], [12.56, 9.82, 13.44], [0.07, 13.18, 5.81], [6.4, 4.61, 5.58], [11.58, 5.49, 11.16], [2.98, 5.72, 8.57], [6.1, 8.16, 0.59], [9.43, 7.67, 4.94], [3.22, 1.56, 12.98], [12.95, 13.7, 13.1], [12.16, 0.19, 9.1], [1.4, 9.18, 10.66], [9.34, 1.11, 7.14], [10.52, 14.18, 1.63], [1.19, 13.05, 9.51], [4.58, 13.36, 9.54], [11.96, 10.42, 6.03], [10.78, 2.54, 13.53], [8.9, 12.07, 5.14], [2.85, 3.44, 5.76], [14.3, 1.73, 3.54], [12.01, 3.98, 8.21], [9.6, 7.37, 1.59], [8.25, 2.16, 3.02], [12.82, 6.84, 6.09], [3.82, 2.09, 2.22], [1.93, 9.23, 0.27], [12.44, 8.84, 9.5], [3.13, 11.16, 6.7], [7.48, 12.36, 14.28]]}}, "density": {"method": "The volume that VASP's r²SCAN+rVV10 gave after the learned potential's quench.", "known_error": "It was about 4% under the measured density in 32 chalcogenide glasses and films.", "g_per_cm3": 5.56}, "thermal_conductivity": {"method": "Calculated by the harmonic theory of Allen and Feldman, in r²SCAN+rVV10 without spin, by our plane-wave PAW DFT code. That relaxed the cell's atoms again at its volume, to 0.003 eV/Å, and found its force constants by perturbation theory, at 300 eV and Γ. They were interpolated to 4×4×4 wavevectors, with the long-ranged forces of the Born charges. A mode's diffusivity sums its couplings to the others by the heat flux, and we gave that sum's delta function a Gaussian's standard deviation of 0.32 meV, which is four spacings of the lower half of the modes. The modes have Bose–Einstein statistics, and the structure is frozen at every temperature. Anharmonicity, the long free paths of sound waves, any electrons' heat and a film's interfaces are left out.", "known_error": "It usually reads low, and it failed its check on changes. For about 35 chalcogenide glasses and films at room temperature, it gave a median of about 0.75 of the measured value, and 0.6 to 1.15 for eight in ten. Most bulk selenides read about 0.7, as did Ge₂Sb₂Te₅, the best-measured film, while one laboratory's films and two Te-rich glasses mostly read high. It followed the changes among bulk Ge–Ga–Se glasses, but among like tellurides it did worse than assuming none. Other temperatures are unchecked, and many such glasses soften or crystallise below 600 K.", "at_300_k_w_per_m_k": 0.174, "along_x_y_and_z_at_300_k_w_per_m_k": [0.188, 0.158, 0.176], "by_temperature_w_per_m_k": {"100 K": 0.159, "150 K": 0.167, "200 K": 0.171, "250 K": 0.173, "300 K": 0.174, "400 K": 0.175, "500 K": 0.175, "600 K": 0.175}}, "dielectric_response": {"method": "Perturbation theory in r²SCAN+rVV10 by our DFT code, on one shifted k-point, with the ions' part from the harmonic modes at Γ. One soft mode can dominate that part in a cell.", "known_error": "These weren't checked against measurements, and defect levels in a quenched cell's gap can inflate them. In 99 chalcogenide cells the electronic constant was a median 6% above that of a method in VASP, and the static one 9%. In this cell, the program warned that the k-points may be too few for this response.", "electronic_dielectric_constant": 17.1, "static_dielectric_constant": 40.9, "mean_born_charges_e": {"As": -0.35, "Sb": 2.01, "Se": -2.47}}, "notes_on_the_results": {"remarks": ["2 of the 6 melts showed Bragg peaks at first, and ended amorphous only when cooled again, faster."]}, "run_times": ["r²SCAN+rVV10 relaxation, perturbation theory with a field and Allen–Feldman sums in our DFT code (102 atoms): 1,145 s on 16 vCPUs (AMD EPYC)."]}